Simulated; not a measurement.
{"formula": "Ni3Pb2S2", "space_group": "R-3m", "property": "surface energy and work function", "of": {"face": "(0 0 0 1)", "terminations": ["Pb, with S at 0.83 Å beneath it as cut", "S, with Ni3Pb at 1.43 Å beneath it as cut"]}, "method": {"name": "r²SCAN on a slab", "program": "dft", "known_error": "In our r²SCAN tests, work functions were 0.2 eV too low on average and up to 0.7 (37 faces of 16 crystals), and five elements' mean surface energies within 21% of measurement; compounds' are untested."}, "notes": ["The slab has no spin, so any moment that Ni would take up at the face is left out.", "The surface stress is rough: in our test on one face of a metal, it went from 0.8 to 1.9 N/m with the mesh and the thickness.", "The slab's two sides differ, so its energy and stress are their means, and any pair of numbers is in the order of the terminations.", "The slab is bare and stoichiometric. A learned potential (PET-OMat) chose its cut and starting positions, from which r²SCAN relaxed it, with its middle held. A reconstruction may have been missed, and no other thickness was tried.", "The values leave out spin–orbit coupling."], "caution": "The crystal's structure or ground state is in some doubt; see the notes after the results.", "structure": {"cell": {"a": 5.635, "c": 13.581}, "sites": [["Ni", "9d", 0.5, 0, 0.5], ["Pb", "3a", 0, 0, 0], ["Pb", "3b", 0, 0, 0.5], ["S", "6c", 0, 0, 0.2721]], "relaxed_in": "r²SCAN", "starting_structure": "a measured one from the Crystallography Open Database", "slab": {"atoms": 21, "thickness_A": 13.6, "surface_cell": {"a": 5.64, "b": 5.64, "gamma": 120.0}}}, "values": {"mean_surface_energy_J_per_m2": 0.45, "work_function_eV": [3.84, 5.26], "mean_tensile_surface_stress_averaged_over_directions_N_per_m": 1.0, "outer_atoms_move_out_from_slab_middle_A": [{"Pb": -0.11}, {"S": -0.04}]}, "ground_state": {"method": "r²SCAN", "program": "dft", "energy_above_hull_meV_per_atom": 4, "magnetic_order": "none"}, "notes_on_the_results": {"notes": ["The cut breaks 10.9 Ni–Pb (2.79 Å) and 7.3 Pb–S (3.10 Å) bonds per nm², besides 10.9 Pb–S (3.36 Å) contacts, for the two new faces together.", "Another cut of this face gives 0.42 J/m².", "The remaining notes are on the crystal's structure and ground state.", "Learned potentials relaxed some other structures of this formula and put them higher, and DFT didn't calculate them, so one may still be lower."]}, "run_times": {"this_property": ["The learned potential PET-OMat, first guess at the structure, which DFT may not use (7 atoms): 8 s on 4 vCPUs (AMD EPYC).", "The learned potential PET-OMat, screening and relaxations of candidate slabs, 3 runs (at most 112 atoms): from 56 s (1 face) to 5.0 min (12 faces) on 16 vCPUs, summing to 6.9 min.", "r²SCAN relaxation in a fixed cell, 5 runs (cell with vacuum): from 16 s (21 atoms, 49 k-points, 4 steps) to 2.9 min (56 atoms, 28 k-points, 6 steps) on 16 vCPUs (AMD EPYC), summing to 5.6 min.", "r²SCAN single point, 8 runs: from 11 s (21 atoms, 100 k-points, cell with vacuum) to 82 s (56 atoms, 50 k-points, cell with vacuum) on 16 vCPUs (AMD EPYC), summing to 6.5 min.", "r²SCAN single point, 2 runs (7 atoms): 37 s (1,500 k-points) and 77 s (1,700 k-points) on 4 vCPUs (AMD EPYC).", "Together these used 5.2 vCPU-hours.", "These runs were for 5 cuts of its faces together."]}}